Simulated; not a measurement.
{"formula": "CuCoPtS4", "space_group": "Imma", "property": "phonon spectrum", "method": {"name": "harmonic phonons by finite displacements in r²SCAN", "program": "The DFT code for the forces and phonopy 4.13 for the interpolation, with our own scripts for the force constants and sums", "known_error": "In our tests of r²SCAN on insulators without moments, the highest optical frequency at Γ, without any longitudinal shift, was typically 1.3% from the measured one (91 crystals) and the entropy at 298 K 1.2% (62), with nine in ten within about 6 and 4%, but one soft polar mode was 30% too low."}, "notes": ["The force constants are from frozen waves at 5 distinct wavevectors, on a superlattice that is at least 13 Å across.", "The LO–TO splitting is from Born charges and ε∞ found by perturbation theory with r²SCAN.", "The sums over the modes are given whether or not the crystal survives to each temperature, and leave out anharmonicity and thermal expansion.", "An instability between the calculated wavevectors could be missed, as could a weak one to a uniform strain.", "The Debye temperature is that of a Debye spectrum with the same mean frequency, and can lie far from the usual one, which rests on the sound waves.", "The dispersion's lines are in the reciprocal axes of the conventional cell, and run from Γ up to the wave that doubles the primitive cell. A point with * is interpolated, which is least sure for the lowest branches, and can make a real mode imaginary. At ζ = 0 the longitudinal modes have their shift for that direction.", "Wavevectors q are in the reciprocal axes of the conventional cell.", "The values leave out spin–orbit coupling.", "The remaining notes are on the crystal's structure and ground state.", "r²SCAN puts Cu's and Ag's filled d levels too high, so such a compound's gap is typically 0.6 to 1.1 eV too narrow, and can close."], "values": {"has_imaginary_modes": false, "highest_frequency_cm-1": 410, "optical_frequencies_at_gamma_cm-1": [117, 120, 121, 122, 122, 123, 130, 133, 150, 181, 211, 232, 235, 237, 262, 267, 278, 283, 289, 304, 307, 312, 315, 330, 338, 339, 341, 347, 353, 357, 358, 360, 361, 363, 370, 371, 386, 398, 410], "frequencies_at_zone_boundary_cm-1": {"q = (1/2, 0, 1/2)": [68, 68, 105, 108, 113, 120, 121, 126, 127, 130, 143, 179, 182, 189, 205, 214, 214, 247, 287, 289, 302, 309, 310, 313, 315, 320, 326, 329, 335, 335, 343, 343, 349, 351, 354, 357, 366, 370, 374, 378, 389, 392], "q = (0, 1/2, 1/2)": [73, 76, 93, 94, 121, 124, 126, 128, 134, 137, 142, 145, 151, 191, 219, 220, 230, 274, 277, 290, 293, 307, 312, 315, 316, 317, 326, 331, 332, 334, 341, 342, 344, 349, 353, 360, 362, 363, 372, 378, 397, 407], "q = (0, 0, 1)": [86, 90, 98, 122, 123, 124, 126, 128, 137, 139, 139, 140, 182, 184, 188, 205, 217, 272, 279, 295, 312, 313, 316, 317, 323, 325, 328, 328, 332, 333, 334, 335, 341, 349, 350, 356, 357, 362, 368, 378, 381, 398], "q = (1/2, 1/2, 0)": [90, 90, 100, 100, 123, 123, 125, 125, 139, 139, 144, 144, 194, 194, 197, 197, 236, 236, 290, 290, 308, 308, 316, 316, 325, 325, 327, 327, 336, 336, 340, 340, 349, 349, 349, 349, 359, 359, 371, 371, 391, 391]}, "dispersion_cm-1": {"(ζ, 0, 0)": {"ζ = 0": [0, 0, 0, 117, 120, 121, 122, 122, 123, 130, 133, 150, 181, 211, 233, 235, 237, 262, 267, 278, 283, 289, 304, 307, 312, 315, 330, 338, 339, 341, 347, 353, 357, 358, 360, 361, 363, 370, 372, 386, 398, 410], "ζ = 1/2*": [65, 76, 101, 108, 119, 121, 125, 128, 129, 130, 133, 177, 188, 198, 199, 206, 228, 237, 289, 294, 297, 301, 309, 312, 322, 322, 324, 328, 336, 342, 345, 350, 351, 353, 354, 358, 359, 361, 376, 379, 381, 394], "ζ = 1": [86, 90, 98, 122, 123, 124, 126, 128, 137, 139, 139, 140, 182, 184, 188, 205, 217, 272, 279, 295, 312, 313, 316, 317, 323, 325, 328, 328, 332, 333, 334, 335, 341, 349, 350, 356, 357, 362, 368, 378, 381, 398]}, "(0, ζ, 0)": {"ζ = 0": [0, 0, 0, 117, 120, 121, 122, 122, 123, 130, 133, 150, 181, 211, 232, 235, 237, 262, 267, 278, 283, 289, 304, 307, 312, 315, 330, 338, 339, 341, 347, 353, 357, 358, 361, 361, 367, 370, 371, 386, 398, 410], "ζ = 1/2*": [72, 75, 95, 114, 118, 125, 127, 129, 130, 131, 139, 144, 147, 199, 220, 220, 228, 276, 276, 286, 295, 301, 316, 318, 320, 321, 322, 327, 331, 341, 342, 344, 345, 347, 347, 362, 363, 365, 368, 373, 401, 402], "ζ = 1": [86, 90, 98, 122, 123, 124, 126, 128, 137, 139, 139, 140, 182, 184, 188, 205, 217, 272, 279, 295, 312, 313, 316, 317, 323, 325, 328, 328, 332, 333, 334, 335, 341, 349, 350, 356, 357, 362, 368, 378, 381, 398]}, "(0, 0, ζ)": {"ζ = 0": [0, 0, 0, 117, 120, 121, 122, 122, 123, 130, 133, 150, 181, 211, 232, 235, 237, 262, 267, 278, 283, 289, 304, 307, 312, 315, 330, 338, 339, 341, 347, 353, 357, 358, 360, 361, 363, 370, 371, 386, 399, 410], "ζ = 1/2*": [48, 52, 85, 114, 120, 121, 123, 126, 130, 130, 135, 143, 179, 198, 216, 218, 226, 271, 280, 284, 286, 297, 309, 314, 319, 320, 326, 332, 333, 336, 345, 346, 352, 355, 356, 360, 361, 364, 371, 380, 394, 405], "ζ = 1": [86, 90, 98, 122, 123, 124, 126, 128, 137, 139, 139, 140, 182, 184, 188, 205, 217, 272, 279, 295, 312, 313, 316, 317, 323, 325, 328, 328, 332, 333, 334, 335, 341, 349, 350, 356, 357, 362, 368, 378, 381, 398]}}, "density_of_states": {"bin_width_cm-1": 25, "percent_of_modes": [0, 1, 2, 3, 11, 11, 2, 4, 5, 3, 2, 7, 13, 17, 14, 6, 1]}, "mean_frequency_cm-1": 257, "mean_frequency_by_element_cm-1": {"Cu": 133, "Co": 257, "Pt": 157, "S": 313}, "debye_temperature_of_the_mean_frequency_K": 493, "widest_gap_cm-1": 0, "zero_point_energy_meV_per_atom": 47.8, "vibrational_free_energy_meV_per_atom": {"50 K": 48, "100 K": 46, "200 K": 34, "298 K": 14, "600 K": -89, "1000 K": -284}, "vibrational_entropy_J_per_K_mol_atoms": {"50 K": 1.5, "100 K": 5.9, "200 K": 16.0, "298 K": 24.1, "600 K": 40.2, "1000 K": 52.7}, "isochoric_heat_capacity_J_per_K_mol_atoms": {"50 K": 3.5, "100 K": 10.1, "200 K": 18.5, "298 K": 21.7, "600 K": 24.1, "1000 K": 24.6}, "isochoric_specific_heat_at_298_K_J_per_g_K": 0.34, "mean_on_site_force_constant_N_per_m": {"Cu": 74, "Co": 252, "Pt": 361, "S": 195}, "rms_displacement_along_one_axis_at_298_K_Å": {"Cu": 0.092, "Co": 0.062, "Pt": 0.058, "S": 0.069}, "rms_displacement_along_one_axis_at_0_K_Å": {"Cu": 0.047, "Co": 0.036, "Pt": 0.027, "S": 0.044}, "rms_displacement_by_axis_at_298_K_Å": {"Cu": {"a": 0.094, "b": 0.092, "c": 0.092}, "Co": {"a": 0.062, "b": 0.063, "c": 0.062}, "Pt": {"a": 0.06, "b": 0.056, "c": 0.057}, "S": {"a": 0.069, "b": 0.069, "c": 0.068}}}, "structure": {"cell": {"a": 6.775, "b": 6.952, "c": 9.717}, "sites": [["Cu", "4e", 0, 0.25, 0.6305], ["Co", "4c", 0.25, 0.25, 0.25], ["Pt", "4a", 0, 0, 0], ["S", "8h", 0, 0.0297, 0.2445], ["S", "8i", 0.2369, 0.25, 0.0171]], "relaxed_in": "r²SCAN", "starting_structure": "a calculated one from the Alexandria database"}, "ground_state": {"method": "r²SCAN", "program": "dft", "energy_above_hull_meV_per_atom": 0, "magnetic_order": "none"}, "notes_on_the_results": {"notes": ["The optical frequencies at Γ are without the shift of the longitudinal modes, which takes none above the highest.", "The zone's boundary is listed only where a wave doubles the cell. The softest mode there has 55% of its kinetic energy on Pt, 23% on S and 14% on Cu. Pt moves furthest.", "The spectrum has no gap wider than 6 cm⁻¹."]}, "run_times": {"this_property": ["r²SCAN single point (14 atoms, 6×6×6 k-mesh): 25 s on 4 vCPUs (AMD EPYC).", "r²SCAN single point, 64 runs: from 17 s (14 atoms, 6×6×6 k-mesh) to 54 s (28 atoms, 108 k-points) on 16 vCPUs (AMD EPYC), summing to 38 min.", "r²SCAN DFPT permittivity and Born charges with their ground state (14 atoms, 5×5×5 k-mesh, further k-points of its own for the field's response): 35 s on 16 vCPUs (AMD EPYC).", "phonopy, phonon spectrum and thermal properties from given force constants (14 atoms): 4 s on 4 vCPUs (AMD EPYC).", "phonopy, phonon density of states from given force constants (14 atoms): 2 s on 4 vCPUs (AMD EPYC).", "phonopy, phonon dispersion from given force constants (14 atoms): 1 s on 4 vCPUs (AMD EPYC).", "Together these used 10 vCPU-hours."]}}